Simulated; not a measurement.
{"step": "Ni(CH2CHCH2)(Cp)* → Ni(cyclo[CCHCHCHCH])(CH2CHCH2)* + H*", "covered_by": "H*, 3 in the cell, or 2.6 a nm²", "abbreviations": {"Cp": "cyclopentadienyl, C5H5"}, "face": "NiSi(111)", "about": "Part of a network of reactions for the thermal atomic layer deposition of NiSi on itself. The slab was cut from the crystal at rev-vdW-DF2's lattice (a = 5.156, b = 3.364, c = 5.600 Å), and is 8.2 Å thick, with its lowest 57% of atoms held and Ni and Si outermost. In rev-vdW-DF2 it had the lowest surface energy, by only 1 to 3%, of 39 endings of 9 low-index faces that aren't polar, each in its smallest cell, at chemical potentials midway between those of the film's equilibria with its two neighbouring solids. In rev-vdW-DF2's tests of this slab with Cl, CO and an adatom, a finer k-mesh than the energies' moved an energy of adsorption by up to 0.01 eV (0.8%), a wider cell (where the site was the same) by 0.009 eV (0.7%), and more held layers by 0.03 eV (2.3%), where the percentages are of those energies' mean size.", "method": "Plane-wave PAW DFT in our DFT code. rev-vdW-DF2 made the structures and vibrations, from starts that learned potentials proposed, and r²SCAN+rVV10, optB88-vdW and RPBE are single points on those structures. optB88-vdW is close kin to rev-vdW-DF2, so their agreement shows little. RPBE has no dispersion, so it binds large fragments too weakly, to the slab and to each other. A star marks what is adsorbed. Energies are electronic, with no zero-point energy unless they say so. PET-MAD ran with D3 dispersion. The slab is Ni42Si48, with its lowest 51 atoms held, in a cell of 1.16 nm² by 27.5 Å, with a dipole correction. Its k-mesh is 2×2 shifted for structures and 3×3 shifted for energies, which are extrapolated from a Gaussian smearing of 0.2 eV. Each energy had a search for lower electronic states. rev-vdW-DF2's also tested for a magnet, and the other methods have spin only where it found one. In a bond or a structure the slab's atoms are marked (s) and the layer's (l), and z is from the slab's highest atom under the layer alone. Atoms count as bonded within 1.22 times the sum of their covalent radii plus 0.1 Å, and hollows of different stacking aren't told apart. Wavenumbers are with the slab held still, so by the reduced mass the stretch of a bond to one of its atoms is too low, by up to about half where that atom is much the lighter. The layer is held still too, so the stretch of a heavy atom's bond to one of its light atoms can be several times too low. The layer's copies are spectators, and whatever the equation names is added to them. Every structure has that same count, which stay whole on the slab but are arranged anew, and its energy is taken against the layer alone, as its own search arranged it, which needn't be the lowest way. What is added can squeeze the spectators into the rest of a small cell, which can cost more than on a wide face at this coverage. Only a metal atom that is added, bare or in a complex, may bond to spectators, and not if one of its ligands is their like. Any other bond to one counts as another species, and so as another step. Whether such a layer would form, or last at a process's temperature, isn't tested here. Each reactant and product is at its lowest found, in a cell of its own with the whole layer. But Ni(CH2CHCH2)(Cp)* was sought by landing the free molecule, so a lower form may lie behind a barrier. A path may pass through such a form, and the values still count from the given one.", "the_layer_alone_in_rev-vdW-DF2": {"copies_by_their_bonds": {"H to 1 Si": 3}}, "search": "The learned potential PET-MAD began 18 scans and 40 guesses with the bonds half made, tried tops in 112 further arrangements of the spectators, and refined the lowest. DFT tried 4 of its lowest paths, and a lower one may exist. Moves between sites, of the spectators too, are taken to be faster than the step.", "known_errors": ["Against 15 barriers of small molecules on Ru, Rh, Ir and NiAl, derived from measurements (three are those of functionals that match molecular beams, one of them RPBE), the mean absolute error was 0.41 eV (46% of the mean size) in rev-vdW-DF2, 0.50 (55%) in r²SCAN+rVV10, 0.35 (39%) in optB88-vdW and 0.16 (18%) in RPBE. On average rev-vdW-DF2 put the 7 from the gas 0.56 eV (77%) too low, the 5 splittings on the surface 0.29 eV (31%) too low and the 3 recombinations 0.28 eV (22%) too high. In rev-vdW-DF2, 29 differences between them of over 0.2 eV (0.87 on average) were 58% off, and 86% had the right sign. So rev-vdW-DF2 missed our pass mark (0.2 eV and 25%, with differences under 50% off and 85% right in sign). RPBE met it. Trends between faces are barely tested. No measured case had a halogen, a precursor or a large ligand, or was on Mo or a silicide.", "In all 26 whole reactions that were checked against tabulated enthalpies (of metal halides, carbonyls and RuO₄), all four methods put the way from the gaseous precursor to the film too far uphill, by a mean 1.6 to 1.9 eV a molecule (47% to 57% of the mean size). Their spread doesn't show this error, and how it's shared among the steps is unknown.", "That check is of clean faces. Among spectators only two values were checked, water's binding among O on Ru and CO's barrier to burning among O on Rh (with 0.44 of a layer, against the measured 0.5), and the mean absolute error was 0.18 eV (20% of the mean size) in rev-vdW-DF2, 0.33 (37%) in r²SCAN+rVV10, 0.18 (21%) in optB88-vdW and 0.27 (30%) in RPBE. These are too few for a pass.", "A lower arrangement may exist. A fragment that is no step's reactant has seldom had such a start.", "Of 161 random states and tops on covered faces, a search twice as long from another seed found one lower by over 0.1 eV for 29 (18%), by 1.12 eV at most, and only a higher one for 25. It found one for 1 of the 2 that had none.", "In 14 random cases with no spin in the narrower cells, VASP's r²SCAN+rVV10 gave the saddles' heights over their two ends within 0.008 eV of this program's on average (1.0% of their mean size), and 0.04 eV at worst."], "outcome": "The top is a saddle that was converged on DFT's forces, with a negative curvature along its mode. DFT relaxations from its two sides gave the structures before and after it. Those could stop at 0.05 eV/Å, so either may be a shelf and no true minimum.", "top_above_the_reactants_eV": {"covered": {"rev-vdW-DF2": 0.96, "r²SCAN+rVV10": 0.96, "optB88-vdW": 1.01, "RPBE": 0.84, "range": "0.17 eV, 18% of their mean size (0.05 eV without RPBE)"}, "clean": {"r²SCAN+rVV10": 1.18, "optB88-vdW": 1.17, "RPBE": 1.25}}, "top_above_the_free_molecule_eV": {"covered": {"rev-vdW-DF2": -0.27, "r²SCAN+rVV10": -0.38, "optB88-vdW": -0.33, "RPBE": 0.95, "range": "1.33 eV, 276% of their mean size (0.11 eV without RPBE)", "signs": "differ, but only by RPBE's"}, "clean": {"r²SCAN+rVV10": -0.97, "optB88-vdW": -0.87, "RPBE": 0.68}}, "rise_of_the_top_from_the_clean_face_eV": {"r²SCAN+rVV10": 0.59, "optB88-vdW": 0.54, "RPBE": 0.27, "signs": "agree"}, "rates": {"about": "By transition-state theory, at kT/h over the highest in free energy of the top and the two sides, with no tunnelling, diffusion or count of equivalent paths. Where two fragments meet, a constant is per site, and is to be multiplied by both coverages. The adsorbate's atoms vibrate harmonically on a rigid slab, with imaginary modes and those under 50 cm⁻¹ raised to that, which understates the entropy of what is loosely bound. They leave out the layer's own vibrations and the entropy of its arrangements. The products apart have no energy here, so no rise to them is counted.", "°C": [200, 300, 400], "forward": {"rev-vdW-DF2_zero_point_change_to_the_top_eV": -0.19, "rev-vdW-DF2_prefactor_over_the_top_at_300_°C_per_s": "2.0e+13", "log10_rate_constant_per_s": {"rev-vdW-DF2": [5.0, 6.5, 7.6], "r²SCAN+rVV10": [5.0, 6.5, 7.6], "optB88-vdW": [4.4, 6.0, 7.2], "RPBE": [6.2, 7.5, 8.4], "range": [1.8, 1.5, 1.2], "range_without_RPBE": [0.6, 0.5, 0.4]}}, "from_the_gas": {"about": "Of an ideal gas that is trapped at every collision, and then either leaves or takes this step, on 15 sites a nm². It assumes a free way to where the path begins, which may be a ready hole in the layer, so the real chance may be orders of magnitude lower.", "collisions_per_site_and_s_at_10_Pa": [6300.0, 5700.0, 5300.0], "log10_chance_per_collision_if_the_way_in_is_free": {"rev-vdW-DF2": [-0.9, -1.5, -1.8], "r²SCAN+rVV10": [-0.2, -0.6, -1.0], "optB88-vdW": [-0.4, -0.9, -1.4], "RPBE": [-13.9, -12.2, -11.0], "range": [13.7, 11.6, 10.0], "range_without_RPBE": [0.7, 0.9, 0.8]}}}, "in_rev-vdW-DF2": {"apart": {"Ni(CH2CHCH2)(Cp)*": "Ni to 1 Si; C to 1 Si", "H*": "H to 1 Si"}, "along_the_path": {"before": {"eV_against_the_top_on_the_structures_mesh": -0.09, "parting_C10–H11_Å": 1.17, "bonded": "C to 1 Si"}, "top": {"eV_against_the_top_on_the_structures_mesh": 0.0, "parting_C10–H11_Å": 1.42, "bonded": "C to 1 Si; H to 1 Si"}, "after": {"eV_against_the_top_on_the_structures_mesh": -0.5, "parting_C10–H11_Å": 2.65, "bonded": "C to 1 Si; H to 1 Si"}}, "at_the_top": {"bonds_to_the_slab_Å": {"C10–Si(s)": [1.94], "H11–Si(s)": [1.78]}, "own_bonds_Å": {"Ni1–C2": 2.01, "Ni1–C5": 1.95, "C2–C5": 1.42, "Ni1–C7": 2.0, "C5–C7": 1.42, "Ni1–C10": 2.29, "Ni1–C12": 2.08, "C10–C12": 1.47, "Ni1–C14": 2.07, "C12–C14": 1.42, "Ni1–C16": 2.06, "C14–C16": 1.43, "Ni1–C18": 2.11, "C10–C18": 1.46, "C16–C18": 1.43}, "bader_charge_e": -0.5, "bader_charges_e": {"Ni1": 0.57, "C2": -0.13, "C5": -0.08, "C7": -0.13, "C10": -0.66, "C12": -0.12, "C14": -0.1, "C16": -0.1, "C18": -0.1}, "work_function_eV": {"the_layer_alone": 4.91, "with_it": 3.77}, "wavenumbers_cm-1": "858i 33 47 53 59 81 117 147 213 229 315 336 355 369 399 450 528 561 605 703 744 783 791 816 832 851 864 886 897 905 909 952 994 1003 1011 1015 1051 1098 1146 1195 1204 1253 1329 1371 1376 1388 1452 1476 3012 3014 3026 3099 3103 3104 3116 3130 3144", "to_the_nearest_spectators_Å": ["H6–H(l) 2.39", "H8–H(l) 3.21", "H6–H(l) 4.17"], "structure_Å": "Ni1 0.00 0.00 3.30; C2 1.15 1.57 3.78; H3 0.98 2.53 3.28; H4 1.12 1.59 4.87; C5 1.86 0.56 3.09; H6 2.16 0.73 2.05; C7 1.83 -0.75 3.61; H8 2.18 -1.58 2.99; H9 1.85 -0.93 4.69; C10 -1.55 -0.59 1.72; H11 -2.76 -0.99 1.11; C12 -1.25 -1.58 2.77; H13 -0.92 -2.60 2.57; C14 -1.62 -1.06 4.04; H15 -1.60 -1.59 4.98; C16 -1.95 0.32 3.86; H17 -2.24 1.02 4.63; C18 -1.83 0.62 2.46; H19 -2.03 1.60 2.02; Si(s) -0.69 -0.60 -0.02; Si(s) -3.83 -1.48 -0.23; H(l) 4.19 -0.24 1.23; H(l) 4.16 -3.60 1.47; H(l) 5.87 2.55 1.46"}}, "notes": ["In RPBE the reactant lies above the free molecule at this structure, so barriers and rates from that state mean little there."], "doubts": ["The barrier to getting through the layer from the gas has no estimate here, and may be what limits this step."], "run_times": ["a search for a fragment's layers with the learned potential PET-MAD (117 atoms): 1,780 s on 16 vCPUs (AMD EPYC).", "anneals by molecular dynamics, and relaxations with a learned potential, and not DFT (93 atoms): 86 s on one shared H100.", "relaxations with a learned potential, and not DFT (93 atoms): 1 s on one shared H100.", "rev-vdW-DF2 relaxation of a slab in our DFT code, 5 runs (93 atoms): 55 to 66 s each on 16 vCPUs (AMD EPYC).", "rev-vdW-DF2 single point on a slab in our DFT code, with a search for lower electronic states, 4 runs (93 to 112 atoms): 51 to 412 s each on 16 vCPUs (AMD EPYC, Intel Xeon).", "a search for a fragment's poses with the learned potential PET-MAD (109 atoms): 1,691 s on 16 vCPUs (AMD EPYC).", "a search for a step's saddles with the learned potential PET-MAD, 2 runs (109 to 112 atoms): 3,941 to 6,131 s each on 16 vCPUs (AMD EPYC).", "a search for a fragment's poses among spectators with the learned potential PET-MAD (112 atoms): 1,094 s on 16 vCPUs (AMD EPYC).", "rev-vdW-DF2 search for a saddle and its ends in our DFT code, with the learned potential PET-MAD choosing the steps (112 atoms): 1,331 s on 16 vCPUs (AMD EPYC).", "r²SCAN+rVV10 single point on a slab in our DFT code, with a search for lower electronic states, 2 runs (93 to 112 atoms): 192 to 548 s each on 16 vCPUs (AMD EPYC, Intel Xeon).", "optB88-vdW single point on a slab in our DFT code, with a search for lower electronic states, 2 runs (93 to 112 atoms): 49 to 58 s each on 16 vCPUs (AMD EPYC).", "RPBE single point on a slab in our DFT code, with a search for lower electronic states, 2 runs (93 to 112 atoms): 46 to 125 s each on 16 vCPUs (AMD EPYC, Intel Xeon).", "rev-vdW-DF2 force constants of an adsorbate by finite differences in our DFT code, 4 runs (112 atoms): 495 to 1,571 s each on 16 vCPUs (AMD EPYC, Intel Xeon)."]}